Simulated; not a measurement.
{"formula": "Mn3O4", "space_group": "I4_1/amd", "property": "the optical frequencies, with the atoms that move in each", "method": {"name": "lattice dynamics at Γ, starting from the crystal as relaxed in optB88-vdW", "program": "VASP 6.6.1", "run_in": "optB88-vdW", "as_run": ["VASP calculated the vibrations at Γ from displacements in optB88-vdW, for the relaxed crystal, in its magnetic order and averaged over that order's domains."], "in_general": "The harmonic frequencies at the zone centre of the primitive cell are calculated in the ground state's own method and magnetic order, for a metal or an insulator. They leave out the longitudinal shift, anharmonicity and the rest of the zone, so they can't show that a crystal is stable. Against 15 or more crystals' measurements, r²SCAN's and HSE06's highest frequency was typically 2 or 3% off, more if soft. Our DFT code gives the force constants, or VASP the forces on displaced atoms, from which our own scripts take them. The scripts impose the crystal's symmetry and the acoustic sum rule, and find the modes."}, "notes": ["VASP calculated the vibrations at Γ from displacements in optB88-vdW, for the relaxed crystal, in its magnetic order and averaged over that order's domains."], "structure": {"origin_choice": 2, "cell": {"a": 5.752, "c": 9.41}, "sites": [["Mn", "4a", 0, 0.75, 0.125], ["Mn", "8d", 0, 0, 0.5], ["O", "16h", 0, 0.0253, 0.2557]], "relaxed_in": "optB88-vdW", "starting_structure": "a measured one from the Crystallography Open Database"}, "values": {"lowest_optical_vibration_at_Γ_in_cm⁻¹": 115, "highest_vibration_at_Γ_without_the_longitudinal_shift_in_cm⁻¹": 591}, "notes_on_the_results": {"notes": ["Optical vibrations at Γ in cm⁻¹, each with the element that has the largest share of its kinetic energy: 115 (×2, 83% Mn), 148 (×2, 93% Mn), 156 (×2, 80% Mn), 160 (74% Mn), 168 (94% Mn), 177 (96% Mn), 205 (82% Mn), 219 (×2, 55% O), 248 (89% Mn), 253 (68% O), 270 (×2, 86% O), 281 (100% O), 333 (77% O), 334 (52% Mn), 349 (×2, 53% O), 359 (83% Mn), 365 (100% O), 382 (100% O), 411 (62% O), 439 (82% O), 464 (×2, 94% O), 465 (×2, 67% O), 487 (89% O), 529 (×2, 100% O), 557 (×2, 73% O), 559 (81% O), 571 (98% O), 585 (100% O), 591 (86% O). In a polar crystal these are the transverse frequencies.", "Each element's frequency in cm⁻¹, if one of its atoms moved in every primitive cell, all in step, with the other atoms held, as a root mean square over sites and directions: Mn 262 and O 423. The root mean square of all the frequencies at Γ, with the three acoustic ones as zero, is 363 cm⁻¹."]}, "run_times": {"this_calculation": ["VASP, optB88-vdW forces in one displaced cell for Γ phonons, 22 runs (14 atoms, 144 k-points, spin-polarised): 5.5 to 9.6 min each on 16 vCPUs, summing to 2.9 h."]}}